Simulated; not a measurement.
{"formula": "Ir4Zn5", "space_group": "I4/mmm", "property": "plasma frequency and Fermi velocity", "method": {"name": "r²SCAN", "program": "The DFT code and BoltzTraP2 26.3.1", "known_error": "In our tests on 28 metals, its plasma frequencies missed the measured ones by 13% in the median and were mostly too high, most of all in the magnets Fe and FeSn, at 1.7 and 2.6 times the measured."}, "notes": ["BoltzTraP2 interpolated the bands from 1170 irreducible k-points. The sums over the Fermi surface are at 300 K, without spin–orbit coupling. The plasma frequency is Drude's, unscreened. All electrons are taken to have one mean free path λ, which isn't calculated. Correlations that make electrons heavier are left out."], "values": {"plasma_frequency_eV": 5.14, "rms_fermi_velocity_1e5_m_per_s": 5.15, "resistivity_times_mean_free_path_1e-16_ohm_m2": 10.3, "lowest_plasma_frequency_eV": 4.98, "highest_plasma_frequency_eV": 5.44, "resistivity_times_mean_free_path_along_best_axis_1e-16_ohm_m2": 9.62, "resistivity_times_mean_free_path_along_worst_axis_1e-16_ohm_m2": 10.6}, "structure": {"cell": {"a": 7.979, "c": 3.888}, "sites": [["Ir", "8i", 0.3304, 0, 0], ["Zn", "2a", 0, 0, 0], ["Zn", "8h", 0.3306, 0.3306, 0]], "relaxed_in": "r²SCAN", "starting_structure": "a calculated one from the Alexandria database"}, "ground_state": {"method": "r²SCAN", "program": "dft", "energy_above_hull_meV_per_atom": 96, "magnetic_order": "none"}, "notes_on_the_results": {"notes": ["The plasma frequency is 4.98 eV in the ab plane and 5.44 along c, with a root mean square of 5.14. On their own k-mesh, these sums have 0.52 states per eV and atom at the Fermi level.", "The resistivity times λ is 10.6 × 10⁻¹⁶ Ω m² in the ab plane and 9.62 along c, with a harmonic mean of 10.3."]}, "run_times": {"this_property": ["r²SCAN single point with band energies (9 atoms, 360 k-points, bands at 78 k-points): 18 s on 4 vCPUs (Intel Xeon).", "r²SCAN single point with band energies, 6 runs (9 atoms, 360 k-points): from 7 s (bands at 210 k-points) to 17 s (bands at 1,170 k-points) on 16 vCPUs, summing to 67 s.", "BoltzTraP2, band interpolation and Boltzmann transport, 4 runs (9 atoms, 8 bands): from 7 s (78 irreducible k-points) to 17 s (1,170 irreducible k-points) on 4 vCPUs (AMD EPYC), summing to 41 s.", "Together these used 22 vCPU-minutes."]}}